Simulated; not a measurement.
{"formula": "ScRuGe", "space_group": "P-62m", "property": "relaxed structure and formation energy", "method": {"name": "r²SCAN", "program": "dft", "known_error": "On alloys and other crystals with few anions or none in our tests, it missed measured formation enthalpies by 0.05 eV per atom and volumes by 1.5% on average."}, "notes": ["A learned potential took the relaxation's first steps, and DFT finished it. No distortion of lower symmetry was looked for, except any that an order of spins or orbitals brings, so the crystal may be unstable against one.", "The hull is built from a list of measured and predicted phases of these elements, in the same method. Most of those were relaxed by a learned potential and then loosely by DFT, which in a few left the potential's cell as it was.", "In our tests the cohesive energies of 22 transition metals missed by 0.4 eV per atom on average, and a compound carries its elements' errors in proportion.", "The states at the Fermi level are averaged over about 0.1 eV.", "A label such as Ge1 counts that element's sites, in the structure's order.", "The formation energy is relative to hcp Sc (ferromagnetic in r²SCAN, unlike the real metal; the moments lower it by about 40 meV per atom), hcp Ru and diamond Ge."], "structure": {"cell": {"a": 6.958, "c": 3.457}, "sites": [["Sc", "3f", 0.4006, 0, 0], ["Ru", "3g", 0.7476, 0, 0.5], ["Ge", "1a", 0, 0, 0], ["Ge", "2d", "1/3", "2/3", 0.5]], "relaxed_in": "r²SCAN", "before_relaxation": {"source": "a calculated one from the Materials Project", "space_group": "P-62m", "cell": {"a": 6.962, "c": 3.465}, "sites": [["Sc", "3f", 0.4005, 0, 0], ["Ru", "3g", 0.7476, 0, 0.5], ["Ge", "1a", 0, 0, 0], ["Ge", "2d", "1/3", "2/3", 0.5]]}}, "values": {"formation_energy_eV_per_atom": -0.85, "energy_above_hull_meV_per_atom": 0, "cohesive_energy_eV_per_atom": 5.58, "band_gap_eV": 0.0, "states_at_fermi_level_per_eV_per_atom": 0.28, "unenhanced_sommerfeld_coefficient_mJ_per_K2_per_mol_of_atoms": 0.65, "density_g_per_cm3": 7.51, "volume_Å3_per_atom": 16.11, "magnetic_order": "none", "dimensions_of_bonding": 3, "is_polar": false, "nearest_neighbours_Å": {"Ru–Ge": 2.46, "Sc–Ge": 2.74}, "neighbours": {"Sc": "5 Ge (4 at 2.74 and 1 at 2.79 Å), 6 Ru (2 at 2.97 and 4 at 2.99 Å) and 2 Sc at 3.46 Å", "Ru": "4 Ge (2 at 2.46 and 2 at 2.65 Å), 6 Sc (2 at 2.97 and 4 at 2.99 Å) and 2 Ru at 3.04 Å", "Ge1": "6 Ru at 2.46 Å and 3 Sc at 2.79 Å", "Ge2": "3 Ru at 2.65 Å and 6 Sc at 2.74 Å"}, "shortest_distances_of_other_pairs_Å": {"Ge–Ge": 3.46}, "lowest_mixture_of_other_formulas": [{"formula": "Sc3Ru2Ge3", "space_group": "Cmcm", "share_of_atoms": 0.488, "formation_energy_eV_per_atom": -0.813, "structure_is_by_analogy": true}, {"formula": "Sc4Ru7Ge6", "space_group": "Im-3m", "share_of_atoms": 0.399, "formation_energy_eV_per_atom": -0.651, "structure_is_from": "the Materials Project"}, {"formula": "Sc6Ru5Ge", "space_group": "Immm", "share_of_atoms": 0.113, "formation_energy_eV_per_atom": -0.658, "structure_is_from": "Alexandria"}], "energy_above_that_mixture_meV_per_atom": -119}, "notes_on_the_results": {"notes": ["Learned potentials relaxed some other structures of this formula and put them higher, and DFT didn't calculate them. The nearest is in space group Pnma, and is estimated to lie about 65 meV per atom higher.", "The relaxed crystal is itself among the listed phases, one from the Materials Project, and the Materials Project or the COD lists a sample in its space group.", "No lower state came from starting with parallel spins."]}, "run_times": {"relaxation_and_ground_state": ["r²SCAN single point, 5 runs (9 atoms): from 8 s (250 k-points, light settings) to 89 s (250 k-points, spin-polarised, light settings) on 4 vCPUs, summing to 3.1 min.", "r²SCAN relaxation (9 atoms, 297 k-points, 5 steps): 51 s on 4 vCPUs (AMD EPYC).", "r²SCAN single point with band energies (9 atoms, 396 k-points, bands at 158 k-points): 37 s on 16 vCPUs (Intel Xeon).", "Together these used 26 vCPU-minutes."]}}